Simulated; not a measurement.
{"formula": "Ce3UN6", "space_group": "R-3", "property": "Bader charges", "method": {"name": "r²SCAN, with Bader's analysis of the density", "program": "our DFT code", "known_error": "In our tests on over 100 crystals, our DFT code's and VASP's mean charges of an element differed by 0.01 e in the median, and by about 0.3 e at most, in perchlorates, where our DFT code's match a calculation with all the electrons."}, "notes": ["A Bader charge is not an oxidation state: in a salt it's usually smaller, and in an alloy it also counts how the atoms share the space.", "Our own script averages the atoms' charges, and gives any maximum of the density on a bond between two like atoms of a non-metal or metalloid to those atoms.", "The values leave out spin–orbit coupling.", "The remaining notes are on the crystal's structure and ground state.", "In our tests against measurement, r²SCAN bound U₂N₃ too strongly, by 0.12 to 0.15 eV per atom, though it had UN's formation energy right.", "The gap in r²SCAN is typically 20 to 30% too narrow, by our tests.", "With spin–orbit coupling a gap in r²SCAN is usually too narrow, so it needn't be nearer the real one than the gap without."], "structure": {"cell": {"a": 9.811, "c": 11.572}, "sites": [["Ce", "18f", 0.036, 0.2658, 0.2133], ["U", "3a", 0, 0, 0], ["U", "3b", 0, 0, 0.5], ["N", "18f", 0.0271, 0.1811, 0.8783], ["N", "18f", 0.0363, 0.2111, 0.4091]], "relaxed_in": "r²SCAN", "starting_structure": "a calculated one from the Alexandria database"}, "values": {"mean_charges_e": {"Ce": 2.09, "U": 2.52, "N": -1.47}, "mean_basin_volumes_Å3": {"Ce": 17.6, "U": 15.3, "N": 15.5}}, "ground_state": {"method": "r²SCAN", "program": "our DFT code", "energy_above_hull_meV_per_atom": 0, "magnetic_order": "none"}, "run_times": {"this_property": ["Our DFT code, r²SCAN single point with Bader charges (20 atoms, 128 k-points): 56 s on 16 vCPUs (Intel Xeon)."]}}